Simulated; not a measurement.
{"material": "amorphous SiO₂/largely crystalline HfO₂ with an oxide layer of 75% Dy and 25% Nb", "family": "dipole layers between amorphous silica and largely crystalline hafnia", "design": {"dopant": "Dy", "codopant": "Nb", "share": 25}, "added_cations_1e14_per_cm2": {"Dy": 5.44, "Nb": 1.81}, "method": "Learned potentials made this structure. NEP89 quenched the two films, and PET-MAD relaxed them, and then, with every mass set to 25 u, melted the middle of the stack at 5000 K, held it at 3200 K for 4.5 ps, cooled it to 1400 K in 9 ps and then to 100 K, and relaxed it. r²SCAN in our DFT code at 500 eV (PAW, Γ point, dipole correction) then relaxed it for up to 12 steps, towards 0.12 eV/Å. Atoms tagged 0 stayed where the potentials put them, and those tagged 2 moved as one body. The undoped stacks' and crystalline oxides' values were calculated beforehand in our DFT code, with the same PAW files. A threshold shift is the vacuum step of a blank, which is the same stack with a layer of HfO₂, less this stack's. The learned potential is poor for open 4f shells, so it melted Y in place of Dy, and only the DFT relaxation tells the two apart. There Dy is trivalent, with its 4f electrons held in the core, so their levels are left out of the gap.", "check_against_measurements": "This method missed its check: for six elements, differences between mean shifts were 0.32 V off, where 0.25 was allowed and predicting no change gives 0.44. That supports a large change's direction, and not its size. The other quantities are unchecked. Measured with Dy alone, in other stacks: about −0.25 V from a 1 nm cap, of which an unknown share reached the interface (Van Elshocht et al., Journal of Vacuum Science and Technology B 27, 209, 2009). No measured shift was compared for Nb.", "limits": "There is no silicon channel, gate metal or fixed charge, and the layer was put at the interface by hand. The potentials have no explicit long-range electrostatics. PET-MAD's energies favour large dipoles more than r²SCAN's do, so it probably exaggerates differences between layers. The slab's free faces can set its gap. The melt's height is fixed by an assumed volume for each oxide, which the added thickness mostly repeats.", "note": "This is one small glass. Its step scatters from glass to glass by 0.6 to 1.2 V, depending on the layer, so only the mean of many is a prediction. A state's shares are as our DFT code divides it among the atoms, and another division would give other shares.", "caution": "Some of these results are doubtful; see the notes after them.", "zero_of_the_shifts": "The blank only adds HfO₂ to HfO₂, which should shift nothing, yet its vacuum step lies 0.26 ± 0.05 V from that of the stack with no layer, for an unknown cause. So the zero of these shifts is unsure by about that much, and those from the blank were mostly more negative than the measured ones.", "threshold_shift_of_all_cells_V": {"mean": -0.32, "standard_error": 0.066, "cells": 128, "mean_from_the_stack_with_no_layer": -0.056}, "r2SCAN": {"vacuum_step_hafnia_less_silica_eV": -1.801, "slab_gap_eV": 3.443, "highest_filled_state_shares": {"Si": 0.0, "O": 0.96, "Hf": 0.02, "Nb": 0.01, "Dy": 0.01}, "lowest_empty_state_shares": {"Si": 0.0, "O": 0.42, "Hf": 0.56, "Nb": 0.01, "Dy": 0.0}, "threshold_shift_V": 0.64, "largest_force_left_eV_per_angstrom": 0.202, "dopants": {"Dy": {"effective_coordination_number": 5.43, "oxygen_bond_angstrom": 2.268, "share_of_its_oxygens_on_Si": 0.41, "share_of_its_oxygens_on_Hf": 0.48}, "Nb": {"effective_coordination_number": 5.33, "oxygen_bond_angstrom": 1.982, "share_of_its_oxygens_on_Si": 0.0, "share_of_its_oxygens_on_Hf": 0.64}}, "Si_O_Si_bridges": 44, "oxygens_on_one_Si": 8, "O_O_bonds": 0}, "structure_from_the_learned_potentials": {"cell_angstrom": [10.5, 10.5, 30.0], "elements": "Si Si O O Si O Si O Si Si O O O O O O Si O O Si O O Si O O O O O Si O O O O Si O O Si Si O O Si O Si Si O O Si Si O O O O O O Si O O O O O O O Si O O Si O Si Si O O Si O O O O O O Hf O Hf O O O Hf O O O O O O O Hf O O Hf O O O Hf O Hf Hf Hf Hf O Hf O Hf Hf O Hf O O O O O Hf O O Hf Hf O O Hf Hf O O O O O O O O O Hf Hf O O O Hf O Hf Hf O Nb Dy O Dy O O Dy O O O O Dy Nb O O Dy O O O O Dy", "tags": "0101000011100001110111100100111111100110000111000101011000111001111011102221111221112111112212221111212212212112212121122121211112111222112111121111111111111111111111", "positions_angstrom": [[4.026, 0.804, 6.405], [6.946, 3.421, 12.326], [7.85, 9.579, 5.559], [8.039, 6.051, 10.18], [6.425, 9.243, 6.317], [7.815, 1.216, 8.773], [9.622, 6.257, 6.234], [5.628, 2.714, 9.052], [4.82, 7.515, 11.285], [2.967, 2.261, 10.969], [10.345, 2.779, 12.199], [0.784, 2.546, 5.714], [5.471, 4.987, 5.765], [0.204, 5.222, 5.534], [9.85, 6.064, 7.853], [5.889, 7.556, 10.036], [6.827, 1.985, 9.845], [2.003, 9.845, 9.769], [6.724, 6.075, 7.826], [6.621, 6.244, 9.424], [10.287, 4.281, 9.856], [3.696, 3.586, 10.454], [0.138, 4.162, 11.455], [9.876, 7.841, 5.887], [8.093, 5.905, 5.725], [6.309, 0.91, 10.948], [2.8, 4.302, 5.653], [1.184, 4.244, 7.727], [8.372, 5.97, 11.764], [4.012, 8.886, 11.252], [1.508, 6.258, 9.503], [3.736, 0.845, 10.995], [7.474, 1.968, 13.062], [4.723, 3.996, 9.318], [5.701, 5.059, 9.97], [3.598, 0.368, 7.938], [8.024, 10.09, 8.682], [2.099, 6.182, 11.047], [5.536, 7.382, 12.729], [4.524, 2.376, 6.249], [1.084, 0.961, 6.017], [5.212, 10.276, 5.933], [9.383, 9.387, 6.129], [8.527, 9.126, 11.687], [9.819, 5.423, 12.111], [5.227, 0.394, 13.513], [1.238, 4.073, 6.115], [2.177, 0.593, 8.727], [4.113, 4.438, 7.906], [1.516, 7.31, 11.991], [6.049, 7.687, 5.918], [3.718, 6.331, 11.049], [2.629, 0.649, 5.536], [8.325, 9.416, 10.127], [3.957, 3.388, 13.542], [6.734, 9.429, 7.919], [9.28, 9.691, 7.734], [1.032, 0.646, 7.605], [7.463, 3.149, 10.796], [1.944, 1.933, 9.703], [1.674, 4.691, 11.592], [10.432, 10.447, 5.436], [4.257, 4.004, 6.348], [7.309, 9.78, 12.58], [7.402, 4.952, 12.634], [2.849, 9.967, 11.17], [9.832, 9.691, 12.41], [0.467, 5.274, 8.747], [6.444, 0.672, 12.558], [8.311, 7.563, 12.19], [2.007, 10.146, 12.536], [6.55, 6.152, 6.232], [5.453, 9.959, 23.752], [7.919, 8.54, 22.41], [2.904, 10.082, 23.866], [6.09, 7.166, 15.548], [9.404, 9.468, 19.631], [0.052, 1.412, 21.75], [9.898, 6.525, 16.438], [10.426, 10.11, 23.909], [9.755, 1.536, 23.556], [0.761, 9.235, 17.573], [0.228, 8.332, 21.802], [10.389, 1.946, 15.655], [9.522, 4.873, 23.423], [1.545, 10.313, 20.236], [8.852, 8.428, 16.892], [1.168, 4.919, 17.745], [1.128, 7.254, 15.864], [0.186, 4.996, 21.723], [3.015, 6.74, 23.793], [7.943, 4.688, 22.239], [3.819, 5.048, 20.008], [0.519, 3.199, 23.702], [8.388, 6.565, 23.884], [6.675, 10.144, 22.183], [2.864, 2.506, 12.634], [3.801, 7.195, 16.642], [5.219, 5.206, 21.665], [0.97, 8.515, 19.439], [5.483, 1.483, 21.947], [4.518, 3.2, 16.832], [4.158, 8.422, 23.304], [1.848, 3.195, 22.177], [5.557, 6.387, 17.386], [2.671, 8.449, 21.89], [1.56, 10.145, 22.259], [7.512, 6.946, 20.514], [4.21, 1.236, 23.556], [9.436, 1.012, 19.595], [0.636, 1.553, 18.614], [9.58, 8.215, 23.461], [0.328, 6.625, 23.765], [4.735, 6.722, 19.458], [2.748, 4.987, 21.949], [3.566, 4.853, 13.977], [5.736, 1.926, 24.564], [0.509, 3.068, 17.185], [4.165, 0.354, 19.346], [8.606, 3.145, 24.265], [6.884, 6.514, 22.366], [0.328, 5.072, 19.507], [7.994, 1.055, 22.835], [3.272, 10.254, 16.437], [4.278, 5.123, 23.458], [5.804, 1.598, 19.755], [5.962, 4.536, 16.335], [6.477, 10.146, 20.163], [2.894, 8.547, 18.671], [3.434, 3.2, 23.627], [7.761, 1.995, 20.04], [6.205, 8.333, 18.208], [7.61, 6.055, 17.875], [5.507, 6.952, 23.74], [2.688, 1.331, 22.035], [1.642, 6.649, 22.195], [4.803, 8.799, 19.572], [9.634, 3.574, 18.794], [5.966, 4.478, 24.244], [1.765, 3.482, 20.137], [2.557, 1.629, 19.344], [5.375, 3.333, 12.696], [8.097, 7.881, 18.939], [6.795, 2.993, 23.325], [10.042, 6.9, 18.806], [9.693, 10.16, 16.411], [4.234, 6.818, 14.388], [5.242, 8.512, 21.594], [7.794, 3.887, 17.469], [2.649, 2.505, 17.506], [1.832, 6.493, 20.108], [0.756, 8.277, 13.674], [9.316, 7.141, 14.647], [2.905, 8.558, 14.554], [4.247, 2.962, 19.986], [9.516, 4.527, 16.304], [7.487, 8.251, 14.438], [2.508, 8.599, 16.61], [8.859, 0.829, 17.665], [0.605, 10.095, 15.042], [9.872, 1.206, 13.618], [5.968, 2.283, 17.824], [4.034, 2.501, 14.936], [8.476, 10.276, 15.003], [4.181, 4.796, 18.036], [3.234, 0.315, 14.297]]}, "structure_after_r2SCAN": {"cell_angstrom": [10.5, 10.5, 30.0], "elements": "Si Si O O Si O Si O Si Si O O O O O O Si O O Si O O Si O O O O O Si O O O O Si O O Si Si O O Si O Si Si O O Si Si O O O O O O Si O O O O O O O Si O O Si O Si Si O O Si O O O O O O Hf O Hf O O O Hf O O O O O O O Hf O O Hf O O O Hf O Hf Hf Hf Hf O Hf O Hf Hf O Hf O O O O O Hf O O Hf Hf O O Hf Hf O O O O O O O O O Hf Hf O O O Hf O Hf Hf O Nb Dy O Dy O O Dy O O O O Dy Nb O O Dy O O O O Dy", "tags": "0101000011100001110111100100111111100110000111000101011000111001111011102221111221112111112212221111212212212112212121122121211112111222112111121111111111111111111111", "positions_angstrom": [[4.026, 0.804, 6.405], [6.983, 3.487, 12.258], [7.85, 9.579, 5.559], [8.03, 6.159, 10.208], [6.425, 9.243, 6.317], [7.815, 1.216, 8.773], [9.622, 6.257, 6.234], [5.628, 2.714, 9.052], [4.792, 7.545, 11.086], [2.98, 2.305, 10.93], [10.386, 2.94, 12.188], [0.784, 2.546, 5.714], [5.471, 4.987, 5.765], [0.204, 5.222, 5.534], [9.85, 6.064, 7.853], [5.86, 7.635, 9.852], [6.844, 2.005, 9.829], [2.029, 9.846, 9.763], [6.724, 6.075, 7.826], [6.631, 6.285, 9.406], [10.292, 4.309, 9.863], [3.681, 3.632, 10.404], [0.167, 4.315, 11.448], [9.876, 7.841, 5.887], [8.093, 5.905, 5.725], [6.339, 0.942, 10.951], [2.8, 4.302, 5.653], [1.184, 4.244, 7.727], [8.368, 6.073, 11.79], [4.034, 8.945, 11.281], [1.407, 6.362, 9.468], [3.758, 0.897, 11.001], [7.482, 2.062, 13.029], [4.756, 4.028, 9.309], [5.747, 5.075, 9.978], [3.598, 0.368, 7.938], [8.024, 10.09, 8.682], [2.104, 6.302, 10.95], [5.519, 7.222, 12.464], [4.524, 2.376, 6.249], [1.084, 0.961, 6.017], [5.212, 10.276, 5.933], [9.383, 9.387, 6.129], [8.503, 9.165, 11.706], [9.868, 5.606, 12.061], [5.252, 0.487, 13.499], [1.238, 4.073, 6.115], [2.177, 0.593, 8.727], [4.113, 4.438, 7.906], [1.684, 7.435, 11.97], [6.049, 7.687, 5.918], [3.685, 6.426, 10.68], [2.629, 0.649, 5.536], [8.309, 9.445, 10.147], [4.002, 3.564, 13.428], [6.734, 9.429, 7.919], [9.28, 9.691, 7.734], [1.032, 0.646, 7.605], [7.514, 3.18, 10.742], [1.938, 1.93, 9.706], [1.705, 4.833, 11.561], [10.432, 10.447, 5.436], [4.257, 4.004, 6.348], [7.359, 9.88, 12.65], [7.494, 4.97, 12.633], [2.864, 10.014, 11.157], [9.834, 9.711, 12.41], [0.467, 5.274, 8.747], [6.478, 0.757, 12.561], [8.272, 7.642, 12.255], [1.962, 10.284, 12.472], [6.55, 6.152, 6.232], [5.516, 10.417, 23.521], [7.981, 8.998, 22.178], [2.966, 10.541, 23.634], [6.198, 7.499, 15.375], [9.431, 10.06, 19.295], [0.086, 1.902, 21.504], [9.929, 6.669, 16.42], [10.489, 10.568, 23.677], [9.817, 1.994, 23.324], [0.86, 9.682, 17.421], [0.278, 8.781, 21.552], [10.715, 2.075, 15.461], [9.584, 5.332, 23.191], [1.649, 10.738, 20.043], [8.967, 8.811, 16.681], [1.023, 5.337, 17.457], [1.157, 7.587, 15.879], [0.248, 5.456, 21.506], [3.077, 7.198, 23.562], [8.006, 5.146, 22.007], [3.873, 5.517, 19.778], [0.581, 3.657, 23.471], [8.45, 7.024, 23.652], [6.737, 10.602, 21.951], [2.881, 2.634, 12.588], [3.951, 7.516, 16.51], [5.292, 5.651, 21.454], [1.08, 8.958, 19.247], [5.545, 1.942, 21.715], [4.542, 3.626, 16.587], [4.22, 8.88, 23.072], [1.91, 3.653, 21.945], [5.728, 6.743, 17.209], [2.733, 8.907, 21.658], [1.622, 10.604, 22.028], [7.574, 7.434, 20.278], [4.272, 1.694, 23.325], [9.439, 1.619, 19.364], [0.727, 1.906, 18.443], [9.643, 8.673, 23.229], [0.39, 7.084, 23.533], [4.878, 7.144, 19.262], [2.811, 5.445, 21.717], [3.667, 5.027, 13.955], [5.798, 2.384, 24.333], [0.498, 3.363, 16.982], [4.205, 0.749, 19.132], [8.668, 3.604, 24.033], [6.946, 6.972, 22.134], [0.399, 5.472, 19.332], [8.056, 1.514, 22.603], [3.268, 10.553, 16.276], [4.34, 5.581, 23.226], [5.785, 2.032, 19.529], [6.096, 4.89, 16.237], [6.582, 10.632, 19.935], [2.984, 8.903, 18.514], [3.497, 3.658, 23.395], [7.702, 2.635, 19.644], [6.334, 8.748, 17.977], [7.873, 6.44, 17.616], [5.569, 7.41, 23.508], [2.75, 1.789, 21.803], [1.704, 7.108, 21.964], [4.916, 9.21, 19.325], [9.749, 3.915, 18.774], [6.029, 4.937, 24.013], [1.819, 3.94, 19.904], [2.62, 2.051, 19.139], [5.392, 3.455, 12.561], [8.234, 8.355, 18.703], [6.858, 3.451, 23.093], [10.153, 7.355, 18.721], [9.928, 10.68, 16.313], [4.359, 7.058, 14.227], [5.302, 8.991, 21.36], [7.824, 4.034, 17.457], [2.687, 2.961, 17.33], [1.959, 6.863, 19.876], [0.825, 8.373, 13.63], [9.454, 7.221, 14.603], [2.968, 8.761, 14.434], [4.279, 3.402, 19.807], [9.483, 4.606, 16.178], [7.81, 8.595, 14.629], [2.597, 8.851, 16.445], [9.003, 1.662, 17.368], [0.664, 10.277, 14.889], [10.01, 1.277, 13.438], [5.889, 2.605, 17.578], [4.125, 2.681, 14.81], [8.618, 10.719, 14.989], [4.243, 5.218, 17.844], [3.24, 0.567, 14.168]]}, "notes_on_the_results": {"known_limit": "Where our DFT code holds a lanthanide's 4f shell in the core, it uses pslibrary's PAW files with an added f projector. That projector was set by agreement with VASP, so a repeat in VASP isn't wholly independent. "}, "run_times": ["melt and quench of 2 cells with the learned potential PET-MAD, 64 runs (166 atoms): 2,020 to 5,031 s each on 4 vCPUs (AMD EPYC, Intel Xeon).", "r²SCAN relaxation in our DFT code, 128 runs (166 atoms): 117 to 952 s each on 16 vCPUs (AMD EPYC, Intel Xeon).", "HSE06 single point in our DFT code, 4 runs (166 atoms): 514 to 1,185 s each on 16 vCPUs (AMD EPYC, Intel Xeon)."]}